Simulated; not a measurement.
{"formula": "FrHI4", "space_group": "P-1", "property": "electric field gradients and quadrupole couplings", "method": {"name": "r²SCAN+rVV10", "program": "dft", "known_error": "In our tests on 74 crystals, 83 quadrupole couplings of various elements lay typically 10% from the measured ones, and within 25% four times in five, though small ones can be far off."}, "notes": ["The gradients are for atoms at rest. Vzz is the tensor's principal value of largest size. A coupling is the size of eQVzz/h, for the isotope's tabulated quadrupole moment Q (Stone, IAEA, INDC(NDS)-0833, 2021). A site's number counts its element's sites in the structure's order.", "Spin–orbit coupling is left out, which can move the gradients at and beside I. In our tests it moved some heavy elements' by next to nothing, and Bi's in Bi₂Se₃ by over half.", "We haven't compared a gradient at Fr with measurement, so the known error doesn't cover it.", "Our tests had no ²H.", "The remaining notes are on the crystal's structure and ground state.", "Nearly all the compounds of Fr from which the hull is built are copies of like elements' compounds, so a missing competing phase is likelier than usual.", "The gap of a halide in r²SCAN+rVV10 is typically 25 to 35% too narrow, by our tests.", "With spin–orbit coupling a gap in r²SCAN+rVV10 is usually too narrow, so it needn't be nearer the real one than the gap without."], "caution": "The crystal's structure or ground state is in some doubt; see the notes after the results.", "structure": {"cell": {"a": 7.774, "b": 8.004, "c": 9.114, "alpha": 114.19, "beta": 106.08, "gamma": 90.77}, "sites": [["Fr", "2i", 0.2523, 0.2085, 0.4003], ["H", "2i", 0.2839, 0.2292, 0.9032], ["I", "2i", 0.0919, 0.239, 0.9553], ["I", "2i", 0.3175, 0.7315, 0.8037], ["I", "2i", 0.1963, 0.723, 0.4674], ["I", "2i", 0.4392, 0.753, 0.1489]], "relaxed_in": "r²SCAN+rVV10", "starting_structure": "a guess, made by putting other elements into another crystal's structure, with its cell estimated from like compounds, by learned potentials and a fit to DFT's volumes"}, "values": {"sites": {"Fr": {"Vzz_1e21_V_per_m2": -4.49, "asymmetry": 0.44}, "H": {"Vzz_1e21_V_per_m2": 1.01, "asymmetry": 0.03, "isotope": "2H", "quadrupole_coupling_size_MHz": 0.07, "highest_NQR_line_MHz": 0.053}, "I1": {"Vzz_1e21_V_per_m2": 78.8, "asymmetry": 0.13, "Vzz_axis": "towards a neighbouring H", "isotope": "127I", "quadrupole_coupling_size_MHz": 1311, "highest_NQR_line_MHz": 392}, "I2": {"Vzz_1e21_V_per_m2": 140, "asymmetry": 0.05, "Vzz_axis": "towards a neighbouring I", "isotope": "127I", "quadrupole_coupling_size_MHz": 2332, "highest_NQR_line_MHz": 699}, "I3": {"Vzz_1e21_V_per_m2": 71.2, "asymmetry": 0.05, "Vzz_axis": "towards a neighbouring I", "isotope": "127I", "quadrupole_coupling_size_MHz": 1185, "highest_NQR_line_MHz": 355}, "I4": {"Vzz_1e21_V_per_m2": 59.8, "asymmetry": 0.42, "Vzz_axis": "towards a neighbouring I", "isotope": "127I", "quadrupole_coupling_size_MHz": 996, "highest_NQR_line_MHz": 289}}}, "ground_state": {"method": "r²SCAN+rVV10", "program": "dft", "energy_above_hull_meV_per_atom": 17, "magnetic_order": "none"}, "notes_on_the_results": {"notes": ["By Löwdin's projections, I1's p orbital along the axis of Vzz holds 1.30 electrons, and the two across it 1.96 each on average; I2's p orbital along the axis of Vzz holds 1.08 electrons, and the two across it 1.97 each on average; I3's p orbital along the axis of Vzz holds 1.43 electrons, and the two across it 1.95 each on average. These counts move charge from anions to cations, so they compare only between sites with like neighbours, and to about 0.03 electron. In our tests such counts followed large changes of a gradient, but not always those of about 10%.", "The remaining notes are on the crystal's structure and ground state.", "The crystal's relaxation moved far from the starting structure."]}, "run_times": {"this_property": ["r²SCAN+rVV10 single point with electric field gradients (12 atoms, 80 k-points): 32 s on 16 vCPUs (Intel Xeon).", "r²SCAN+rVV10 single point (12 atoms, 80 k-points): 33 s on 16 vCPUs (Intel Xeon).", "Together these used 17 vCPU-minutes."]}}